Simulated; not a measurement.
{"formula": "Cr2RhN", "space_group": "R3m", "property": "Bader charges", "method": {"name": "r²SCAN, with Bader's analysis of the density", "program": "our DFT code", "known_error": "In our tests on over 100 crystals, our DFT code's and VASP's mean charges of an element differed by 0.01 e in the median, and by about 0.3 e at most, in perchlorates, where our DFT code's match a calculation with all the electrons."}, "notes": ["A Bader charge is not an oxidation state: in a salt it's usually smaller, and in an alloy it also counts how the atoms share the space.", "Our own script averages the atoms' charges, and gives any maximum of the density on a bond between two like atoms of a non-metal or metalloid to those atoms.", "Electrons between the atoms, as in an electride, count as an atom's unless the density has a maximum there.", "The remaining notes are on the crystal's structure and ground state.", "A non-collinear magnetic order, of which none was calculated, may be lower.", "r²SCAN can give a metal moments that are too large, or that the real one lacks, and can choose the wrong order."], "caution": "The crystal's structure or ground state is in some doubt; see the notes after the results.", "structure": {"cell": {"a": 2.777, "c": 20.029}, "sites": [["Cr", "3a", 0, 0, 0], ["Cr", "3a", 0, 0, 0.2119], ["Rh", "3a", 0, 0, 0.4397], ["N", "3a", 0, 0, 0.6047]], "relaxed_in": "r²SCAN", "starting_structure": "a calculated one from the Alexandria database"}, "values": {"mean_charges_e": {"Cr": 1.11, "Rh": -0.69, "N": -1.54}, "mean_basin_volumes_Å3": {"Cr": 9.3, "Rh": 16.8, "N": 9.2}}, "ground_state": {"method": "r²SCAN", "program": "our DFT code", "energy_above_hull_meV_per_atom": 112, "magnetic_order": "antiferromagnetic"}, "notes_on_the_results": {"notes": ["The remaining notes are on the crystal's structure and ground state.", "In its magnetic order, a distortion strains the crystal by up to 0.7% and shifts atoms by up to 0.08 Å, which is averaged out in the structure that is given."]}, "run_times": {"this_property": ["Our DFT code, r²SCAN single point with Bader charges (16 atoms, 1,568 k-points, spin-polarised): 13 min on 16 vCPUs (Intel Xeon)."]}}